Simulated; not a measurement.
{"formula": "C11H11N3O4", "space_group": "P-1", "property": "effective masses", "method": {"name": "r²SCAN+rVV10 without spin–orbit coupling or phonons, as the bare bands' conductivity masses, averaged over each edge's carriers at 300 K", "program": "The DFT code and BoltzTraP2 26.3.1"}, "notes": ["A carrier's mass is the harmonic mean over directions.", "The distance to the next band is the least at one k-point, among the states within 0.1 eV of the edge.", "A density-of-states mass gives the effective density of states at 300 K, and can lie under the conductivity mass where a band isn't parabolic.", "Values are capped at 50 mₑ. A heavier mass is only rough, and the interpolation's noise can make it far too light.", "Coordinates of k are in the reciprocal axes of the conventional cell.", "The remaining notes are on the crystal's structure and ground state.", "In a crystal of molecules, the gap in r²SCAN+rVV10 was typically 35 to 45% narrower than by G₀W₀ in our tests."], "caution": "Some of these results are doubtful; see the notes after them.", "structure": {"cell": {"a": 6.453, "b": 7.014, "c": 11.573, "alpha": 80.42, "beta": 88.6, "gamma": 76.09}, "sites": [["C", "2i", 0.1366, 0.0975, 0.1818], ["C", "2i", 0.144, 0.0904, 0.3025], ["C", "2i", 0.2149, 0.4283, 0.6264], ["C", "2i", 0.2199, 0.4162, 0.7473], ["C", "2i", 0.2443, 0.761, 0.2075], ["C", "2i", 0.2516, 0.2574, 0.5754], ["C", "2i", 0.257, 0.7533, 0.3281], ["C", "2i", 0.2661, 0.2294, 0.8175], ["C", "2i", 0.2931, 0.0698, 0.6461], ["C", "2i", 0.2964, 0.5712, 0.1591], ["C", "2i", 0.3045, 0.056, 0.768], ["H", "2i", 0.0917, 0.2389, 0.1234], ["H", "2i", 0.1014, 0.2262, 0.3394], ["H", "2i", 0.1848, 0.5734, 0.5714], ["H", "2i", 0.197, 0.5489, 0.7871], ["H", "2i", 0.2367, 0.7217, -0.0081], ["H", "2i", 0.2546, 0.2676, 0.481], ["H", "2i", 0.2991, 0.461, 0.0074], ["H", "2i", 0.2869, 0.0794, 0.974], ["H", "2i", 0.2844, 0.9181, 0.5204], ["H", "2i", 0.3113, 0.6117, 0.3852], ["H", "2i", 0.4529, 0.7748, 0.8084], ["O", "2i", 0.2775, 0.2164, 0.936], ["O", "2i", 0.3269, 0.8966, 0.6048], ["O", "2i", 0.3469, 0.8783, 0.8426], ["O", "2i", 0.3595, 0.4111, 0.2264], ["N", "2i", 0.1886, 0.9338, 0.1336], ["N", "2i", 0.2083, 0.919, 0.3754], ["N", "2i", 0.2682, 0.5865, 0.044]], "relaxed_in": "r²SCAN+rVV10", "starting_structure": "a measured one from the Crystallography Open Database"}, "values": {"electron_mass_mₑ": 3.5, "electron_masses_by_direction_mₑ": {"at 3° from b": 1.6, "at 5° from the normal to the bc plane": 5.4, "at 4° from the normal to the ab plane": "over 50"}, "electron_density_of_states_mass_mₑ": 6.0, "effective_density_of_conduction_states_at_300_K_per_cm3": 3.7e+20, "conduction_bottom_at": "near k = (0.44, 0.01, 0.15)", "distance_to_the_next_conduction_band_eV": 0.0, "hole_mass_mₑ": 35, "hole_masses_by_direction_mₑ": {"at 4° from [1−10]": 30, "at 17° from [110]": 34, "at 15° from the normal to the ab plane": 44}, "hole_density_of_states_mass_mₑ": 17, "effective_density_of_valence_states_at_300_K_per_cm3": 1.7e+21, "valence_top_at": "near k = (−0.08, 0.04, 0.16)", "distance_to_the_next_valence_band_eV": 0.0}, "ground_state": {"method": "r²SCAN+rVV10", "program": "dft", "energy_above_hull_meV_per_atom": 226, "magnetic_order": "none"}, "notes_on_the_results": {"notes": ["Electrons, whose edge lies at a point near k = (0.44, 0.01, 0.15): 1.55 mₑ at 3° from b, 5.37 at 5° from the normal to the bc plane and 53 at 4° from the normal to the ab plane, with a harmonic mean of 3.53. Their density-of-states mass, with all bands and valleys, is 6.03 mₑ. At the edge's own wavevector, the next band lies 0.03 eV higher. Among the states within 0.1 eV of the edge, that vertical distance falls to zero.", "HSE06 puts the valence top at Γ, so the holes' masses may differ from these.", "The remaining notes are on the crystal's structure and ground state.", "Its volume ends 6% smaller than in the measured structure from which it began. The calculation leaves out thermal and zero-point expansion."], "on_the_method": {"known_error": "We have no test on crystals of molecules or on bands as narrow as its electrons' and holes', whose masses depend strongly on the functional, and whose real carriers often hop as small polarons."}}, "run_times": {"this_property": ["r²SCAN+rVV10 single point with band energies, 6 runs (58 atoms, 18 k-points): from 8 s (bands at 2 k-points) to 57 s (bands at 320 k-points) on 16 vCPUs (Intel Xeon), summing to 3.8 min.", "BoltzTraP2, band interpolation and Boltzmann transport (58 atoms, 6 bands, 489 irreducible k-points): 5 s on 4 vCPUs (AMD EPYC).", "Together these used 61 vCPU-minutes."]}}